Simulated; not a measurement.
{"formula": "MoS2", "space_group": "P-6m2", "property": "dielectric response", "method": {"name": "r²SCAN perturbation theory for the field, and r²SCAN+rVV10 finite displacements for the vibrations, at 0 K", "program": "dft", "known_error": "In our tests against measurements, in r²SCAN, electronic permittivities over 5, in transition metals' compounds, were typically 16% too high (12 crystals), and static ones under 20 in those compounds were 13% off (10, mostly measured at room temperature)."}, "notes": ["In our tests on crystals that have gaps under 1.5 eV and no Pb or Bi, the electronic permittivity was up to 40% off.", "The indices and the reflectance, at normal incidence, hold well below the gap and above the vibrations, and the polarisability is by Clausius and Mossotti's relation. A single permittivity is a mean over directions, and the single index and the reflectance follow from the mean electronic permittivity. The principal indices are listed lowest first, and the birefringence is their spread.", "Tensors have x along a and y in the plane of a and b, and a Born tensor is that of the atom at its site's listed position, with a row for each direction of the field. An element's sites are numbered in the structure's order.", "The listed frequencies are harmonic, at Γ and transverse, with each degenerate set given once. Stability away from Γ wasn't calculated.", "The remaining notes are on the crystal's structure and ground state.", "The gap in r²SCAN+rVV10 is typically 20 to 30% too narrow, by our tests."], "caution": "Some of these results are doubtful; see the notes after them.", "structure": {"cell": {"a": 3.172, "c": 19.241}, "sites": [["Mo", "1a", 0, 0, 0], ["Mo", "2h", "1/3", "2/3", 0.3232], ["S", "2g", 0, 0, 0.2423], ["S", "2g", 0, 0, 0.404], ["S", "2h", "1/3", "2/3", 0.0809]], "relaxed_in": "r²SCAN+rVV10", "starting_structure": "a calculated one from the Alexandria database"}, "values": {"static_permittivity": 11.2, "electronic_permittivity": 11.2, "ionic_permittivity": 0.08, "refractive_index": 3.34, "principal_refractive_indices": [2.244, 3.772, 3.772], "birefringence": 1.528, "reflectance_below_the_gap": 0.291, "electronic_polarisability_Å3_per_formula_unit": 10.3, "static_permittivity_tensor": [[14.3, 0, 0], [0, 14.3, 0], [0, 0, 5.05]], "electronic_permittivity_tensor": [[14.2, 0, 0], [0, 14.2, 0], [0, 0, 5.04]], "born_charges_e": [{"site": "Mo1", "mean": -0.73, "tensor": [[-0.88, 0, 0], [0, -0.88, 0], [0, 0, -0.43]]}, {"site": "Mo2", "mean": -0.71, "tensor": [[-0.87, 0, 0], [0, -0.87, 0], [0, 0, -0.38]]}, {"site": "S1", "mean": 0.36, "tensor": [[0.43, 0, 0], [0, 0.43, 0], [0, 0, 0.2]]}, {"site": "S2", "mean": 0.35, "tensor": [[0.44, 0, 0], [0, 0.44, 0], [0, 0, 0.17]]}, {"site": "S3", "mean": 0.36, "tensor": [[0.44, 0, 0], [0, 0.44, 0], [0, 0, 0.22]]}], "infrared_active_frequencies_cm-1": [27, 285, 384, 384, 411, 470, 473], "permittivity_that_each_adds": [0.0, 0.0, 0.03, 0.05, 0.0, 0.01, 0.0], "other_optical_frequencies_cm-1": [5, 41, 47, 284, 286, 384, 411, 415, 473], "highest_polar_longitudinal_frequency_cm-1": 473}, "measured": ["Measured on MoS2 (P63/mmc): electronic permittivity 6.2 (single crystal, along c, oscillator fit to polarized infrared reflectance).", "Measured on MoS2 (2H, P63/mmc): electronic permittivity 15.2 (in the basal plane, 298 K, Lorentz oscillator reflectance fit).", "Measured on MoS2 (P63/mmc): highest zone-centre phonon 470 cm⁻¹ (300 K, infrared reflectivity).", "Measured on MoS2 (molybdenite, P63/mmc): refractive index 4.7 (at 589.3 nm).", "Measured on MoS2 (layered, uniaxial, P63/mmc): size of the birefringence 1.34 (at 1550 nm, optically negative, spectroscopic ellipsometry).", "Measured on MoS2 (2H, P63/mmc): static permittivity 6.28 (single crystal, along c, 298 K, derived from single-oscillator fit, infrared reflectance).", "Measured on MoS2 (2H, P63/mmc): static permittivity 6.28 (along c, infrared reflectivity)."], "ground_state": {"method": "r²SCAN+rVV10", "program": "dft", "energy_above_hull_meV_per_atom": 8, "magnetic_order": "none"}, "notes_on_the_results": {"notes": ["Of the 0.08 that the ions add to the mean permittivity, 0.05 comes from the vibration at 384 cm⁻¹ (kinetic energy 60% S and 40% Mo) and 0.03 from that at 384 cm⁻¹ (60% S and 40% Mo). The polar vibrations' mean frequency, weighted by what each adds and taken over inverse squares, is 389 cm⁻¹.", "The lowest optical vibration's kinetic energy is 60% Mo and 40% S, and the highest one's 61% S and 39% Mo.", "The lowest frequency is too near zero to tell whether the crystal would distort, since for such a vibration a real one under 20 cm⁻¹ can't be told from an imaginary one.", "In this method a strain lowers the structure's energy, so it is mechanically unstable, and these values are for it undistorted.", "The remaining notes are on the crystal's structure and ground state.", "The crystal lies 8 meV per atom above another structure of this formula, a measured one (COD 1531960) in space group P6_3/mmc."]}, "run_times": {"this_property": ["r²SCAN+rVV10 finite-difference Γ-point phonons with their ground state (9 atoms, 162 k-points): 35 s on 16 vCPUs (Intel Xeon).", "r²SCAN DFPT permittivity and Born charges with their ground state (9 atoms, 162 k-points, further k-points of its own for the field's response): 11 s on 16 vCPUs (Intel Xeon).", "Together these used 12 vCPU-minutes."]}}